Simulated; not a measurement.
{"formula": "La2Rh2O7", "space_group": "Fd-3m", "property": "magnetic moments under pressure", "method": {"name": "r²SCAN, from cells of slightly less and more volume with the shape and atoms relaxed, at 0 K", "program": "dft", "known_error": "In our tests of r²SCAN on three strongly magnetic metals, the net moment's fall with pressure was within 12% of the measured one in two of them, but three times too small in YFe₂, and in 29 crystals whose d ln m/d ln V was 1 or more, another meta-GGA found no magnetic order in half, and typically differed by a factor of two in the rest."}, "notes": ["The remaining notes are on the crystal's structure and ground state.", "Without a U, r²SCAN can turn an insulating oxide or halide with moments into a metal.", "r²SCAN can give a metal moments that are too large, or that the real one lacks, and can choose the wrong order."], "caution": "The crystal's structure or ground state is in some doubt; see the notes after the results.", "values": {"log_moment_slope_with_log_volume": 0.06, "hydrostatic_bulk_modulus_GPa": 189}, "structure": {"origin_choice": 2, "cell": {"a": 10.461}, "sites": [["La", "16c", 0, 0, 0], ["Rh", "16d", 0.5, 0.5, 0.5], ["O", "8a", 0.125, 0.125, 0.125], ["O", "48f", 0.4222, 0.125, 0.125]], "relaxed_in": "r²SCAN", "starting_structure": "a calculated one from the Alexandria database"}, "ground_state": {"method": "r²SCAN", "program": "dft", "energy_above_hull_meV_per_atom": 25, "magnetic_order": "ferromagnetic"}, "notes_on_the_results": {"notes": ["With 2% less and more volume (steps of 0.02 in ln V), and the shape and atoms relaxed, in the same magnetic order, the pressure changes by +3.96 and −3.62 GPa, which is a bulk modulus of 189 GPa.", "The integral of the spin density's size, which is 0.19 μB per atom, changes by −0.11% when squeezed and by +0.12% when stretched, so d ln m/d ln V is 0.06. The net moment doesn't change.", "The remaining notes are on the crystal's structure and ground state.", "The Rh ions lie on a symmetry axis and, by a rough count from the net moment, may have their d level partly filled, and no run started from a Jahn–Teller distortion that alternates from ion to ion. So r²SCAN could have missed a gap that needs such a distortion, or an order of the orbitals or charges.", "The ground state leaves out spin–orbit coupling, which is strong on Rh, and can change or remove the moments, and with them the order and any gap."]}, "run_times": {"this_property": ["r²SCAN relaxation in a fixed cell, 3 runs (22 atoms, 7×7×7 k-mesh, spin-polarised): from 18 s (2 steps) to 29 s (3 steps) on 16 vCPUs (Intel Xeon), summing to 75 s."]}}